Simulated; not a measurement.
{"formula": "CuSbTe3", "space_group": "P2_1/m", "property": "electric field gradients and quadrupole couplings", "method": {"name": "r²SCAN+rVV10", "program": "dft", "known_error": "In our tests on 74 crystals, 83 quadrupole couplings of various elements lay typically 10% from the measured ones, and within 25% four times in five, though small ones can be far off."}, "notes": ["The gradients are for atoms at rest. Vzz is the tensor's principal value of largest size. A coupling is the size of eQVzz/h, for the isotope's tabulated quadrupole moment Q (Stone, IAEA, INDC(NDS)-0833, 2021). A site's number counts its element's sites in the structure's order.", "Spin–orbit coupling is left out, which can move the gradients at and beside Sb and Te. In our tests it moved some heavy elements' by next to nothing, and Bi's in Bi₂Se₃ by over half."], "caution": "Some of these results are doubtful; see the notes after them.", "values": {"sites": {"Cu": {"Vzz_1e21_V_per_m2": -4.53, "asymmetry": 0.22, "Vzz_axis": "towards a neighbouring Te", "isotope": "63Cu", "quadrupole_coupling_size_MHz": 24.1, "highest_NQR_line_MHz": 12.1}, "Sb": {"Vzz_1e21_V_per_m2": -11.7, "asymmetry": 0.5, "isotope": "121Sb", "quadrupole_coupling_size_MHz": 153, "highest_NQR_line_MHz": 43.9}, "Te1": {"Vzz_1e21_V_per_m2": -31.7, "asymmetry": 0.98}, "Te2": {"Vzz_1e21_V_per_m2": 19.2, "asymmetry": 0.12}, "Te3": {"Vzz_1e21_V_per_m2": 29.0, "asymmetry": 0.49}}}, "structure": {"cell": {"a": 7.529, "b": 3.99, "c": 9.499, "beta": 93.05}, "sites": [["Cu", "2e", 0.141, 0.25, 0.0909], ["Sb", "2e", 0.5766, 0.25, 0.319], ["Te", "2e", 0.0362, 0.25, 0.8129], ["Te", "2e", 0.2622, 0.25, 0.4855], ["Te", "2e", 0.6354, 0.25, 0.9032]], "relaxed_in": "r²SCAN+rVV10", "starting_structure": "a calculated one from the Alexandria database"}, "ground_state": {"method": "r²SCAN+rVV10", "program": "dft", "energy_above_hull_meV_per_atom": 89, "magnetic_order": "none"}, "notes_on_the_results": {"notes": ["By Löwdin's projections, Cu's d orbitals hold 9.71 electrons, and dxy + dx²−y² − (dxz + dyz)/2 − dz² is −0.16, with z along the axis of Vzz. These counts move charge from anions to cations, so they compare only between sites with like neighbours, and to about 0.03 electron. A positive imbalance makes Vzz more positive, but uneven p orbitals, which aren't counted, often outweigh it.", "At Sb, Te1, Te2 and Te3, a coarser mesh of k-points may change the gradient by up to a quarter, or by 0.04 × 10²¹ V/m² where it is small.", "Where the asymmetry is near 1, Vzz's sign and axis say little.", "The remaining notes are on the crystal's structure and ground state.", "Started from a learned potential's guess instead, DFT relaxes the crystal into another form, with space group P2_1/m and 28.09 Å³ per atom, which is 21 meV per atom lower, and which the energy above the hull doesn't count."]}, "run_times": {"this_property": ["r²SCAN+rVV10 single point with electric field gradients, 2 runs (10 atoms): 23 s (1,386 k-points) and 39 s (660 k-points) on 16 vCPUs.", "r²SCAN+rVV10 single point (10 atoms, 320 k-points): 15 s on 16 vCPUs (AMD EPYC).", "Together these used 21 vCPU-minutes."]}}